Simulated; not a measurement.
{"formula": "In5S5Br", "space_group": "Pmn2_1", "property": "refractive index and optical absorption", "method": {"name": "r²SCAN by independent particles, moved to HSE06's gap, without excitons, local fields, phonons or spin–orbit coupling", "program": "dft", "known_error": "In our tests on 54 crystals with direct gaps over 1.2 eV, it missed the refractive index measured below the gap by 3% on average, while Abbe numbers were about a quarter too high, and absorption near the edge was often only half the measured."}, "notes": ["The onsets share the error of HSE06's gap. In our tests on 150 semiconductors to which it gave 1 to 4 eV, HSE06 missed the measured gap by 0.3 eV on average, and was up to about 1 eV too narrow in ionic ones.", "Coordinates of k are in the reciprocal axes of the conventional cell.", "The remaining notes are on the crystal's structure and ground state.", "The gap in r²SCAN is typically 20 to 30% too narrow, by our tests."], "caution": "Some of these results are doubtful; see the notes after them.", "values": {"refractive_index_at_long_wavelengths": 2.68, "electronic_permittivity": 7.17, "refractive_index_at_589_nm": 2.97, "refractive_index_at_589_nm_by_polarisation": {"along a": 2.9, "along b": 3.07, "along c": 2.95}, "birefringence_at_long_wavelengths": 0.094, "birefringence_at_589_nm": 0.168, "abbe_number": null, "onset_of_direct_absorption_at_1_per_μm_eV": 1.94, "onset_above_band_gap_eV": 0.17, "onset_of_direct_absorption_at_10_per_μm_eV": 2.89, "direct_absorption_at_589_nm_per_μm": 2.3, "efficiency_of_an_ideal_solar_cell_0.5_μm_thick_by_direct_absorption_percent": 21.1}, "structure": {"cell": {"a": 3.954, "b": 9.14, "c": 15.134}, "sites": [["In", "2a", 0, 0.0232, 0], ["In", "2a", 0, 0.3165, 0.0474], ["In", "2a", 0, 0.3822, 0.646], ["In", "2a", 0, 0.6324, 0.8492], ["In", "2a", 0, 0.8969, 0.271], ["S", "2a", 0, 0.0638, 0.4078], ["S", "2a", 0, 0.27, 0.807], ["S", "2a", 0, 0.4434, 0.1973], ["S", "2a", 0, 0.5267, 0.4968], ["S", "2a", 0, 0.8037, 0.1067], ["Br", "2a", 0, 0.8998, 0.7054]], "relaxed_in": "r²SCAN", "starting_structure": "a measured one from the Crystallography Open Database"}, "ground_state": {"method": "r²SCAN", "program": "dft", "energy_above_hull_meV_per_atom": 6, "magnetic_order": "none"}, "notes_on_the_results": {"notes": ["Every transition is moved up by 0.40 eV, which makes the least direct gap 1.87 eV, as in HSE06. The band gap in HSE06 is 1.76 eV, and without phonons nothing is absorbed between the two.", "The transition across r²SCAN's least direct gap, at a point near k = (0, 0.28, 0), is weak: its Kane energy 2|p|²/m is 0.04 eV, as a mean over polarisations (0.00 along a, 0.02 along b and 0.08 along c). The first transition at that point whose mean Kane energy is 1 eV or more lies 1.32 eV higher.", "Some polarisation reaches 1 per μm at 1.90 eV, and at 2.34 eV all of them do, a spread of 0.44 eV. By axis, it is first reached at 2.34 eV along a, 1.93 eV along b and 1.90 eV along c.", "Up to 9 eV, the mean ε₂, smoothed, has a peak of 11 at 5.4 eV.", "Light of 589 nm lies above the direct gap, so the index there is the real part of a complex one, which we haven't tested and which can change fast with the wavelength. The mean index rises by 0.1572 from 656 to 486 nm, for an Abbe number of 12.6, which doesn't count, since the crystal absorbs at or near those wavelengths.", "Sunlight (AM1.5G) offers 20.6 mA/cm² above the band gap of 1.76 eV, of which a film 500 nm thick on a mirror, with no reflection at its front, absorbs 15.7 by direct transitions. With only the radiative loss of a perfect absorber with that gap, a film's efficiency would be 21.1%."]}, "run_times": {"this_property": ["HSE06 single point with band energies (22 atoms, 32 k-points, bands at 6 k-points): 63 s on 32 vCPUs (AMD EPYC).", "r²SCAN single point with independent-particle optics, 2 runs (22 atoms, 36 k-points): 1.8 min (1 k-point for the optics, 33 empty bands) and 21 min (100 empty bands) on 4 vCPUs (AMD EPYC).", "Together these used 2.1 vCPU-hours."]}}